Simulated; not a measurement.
{"formula": "Rb3PaPu2Te6", "space_group": "C2/m", "property": "band gap", "method": {"name": "HSE06, without phonons or spin–orbit coupling", "program": "dft", "known_error": "We have no test on such magnets, and in our tests on four magnetic dioxides of actinides HSE06 missed the measured gap by 0.3 eV on average."}, "notes": ["The least direct gap is taken within one spin.", "HSE06 with spin–orbit coupling isn't set up here for magnets.", "Spin–orbit coupling, which is left out, splits a partly filled f shell, and may change this gap markedly.", "Coordinates of k are in the reciprocal axes of the conventional cell.", "The remaining notes are on the crystal's structure and ground state.", "Few compounds of Pa have been made, so a missing competing phase is likelier than usual.", "A partly filled 5f shell has several states in r²SCAN, and a calculation can end in one that is up to 0.1 eV per atom above the lowest, with another gap and another ranking of the magnetic orders. In our tests, r²SCAN's volumes for metals with moments on uranium, plutonium or americium ran from 6% too small to 15% too large.", "r²SCAN+rVV10 can give a metal moments that are too large, or that the real one lacks, and can choose the wrong order."], "caution": "Some of these results are doubtful; see the notes after them.", "structure": {"cell": {"a": 7.999, "b": 13.825, "c": 8.816, "beta": 107.62}, "sites": [["Rb", "2a", 0, 0, 0], ["Rb", "4g", 0, 0.3309, 0], ["Pa", "2d", 0, 0.5, 0.5], ["Pu", "4h", 0, 0.1666, 0.5], ["Te", "4i", 0.2435, 0, 0.706], ["Te", "8j", 0.2311, 0.3373, 0.7053]], "relaxed_in": "r²SCAN+rVV10", "starting_structure": "a calculated one from the Alexandria database"}, "values": {"band_gap_eV": 0.46, "gap_type": "indirect, but nearly direct", "valence_top_at": "Γ", "conduction_bottom_at": "zone-boundary point k = (0, 1, 0)", "least_direct_gap_eV": 0.48, "least_direct_gap_at": "zone-boundary point k = (0, 1, 0)", "band_gap_with_spin_orbit_eV": null}, "ground_state": {"method": "r²SCAN+rVV10", "program": "dft", "energy_above_hull_meV_per_atom": 0, "band_gap_eV": 0.0, "band_gap_with_spin_orbit_eV": 0.0, "magnetic_order": "ferromagnetic"}, "notes_on_the_results": {"notes": ["Both edges belong to the majority spin.", "HSE06's state is the lower of two that were found with the d or f orbitals filled differently, by 11 meV per atom.", "The remaining notes are on the crystal's structure and ground state.", "The ground state's moments on protactinium and plutonium are the spins alone, without the orbital moments that spin–orbit coupling brings. The real moments on protactinium and plutonium, and their order, may be quite different, and in many such metals they vanish.", "The ground state's Fermi level lies less than 0.1 eV above a gap of about 0.4 eV, with 1 electron between them for every 12 atoms. DFT can miss strong correlation in the 5f bands of protactinium and plutonium, so the real states at the Fermi level may be quite different."]}, "run_times": {"this_property": ["HSE06 single point with band energies, 3 runs (12 atoms, 36 k-points, spin-polarised): from 23 min (bands at 11 k-points) to 56 min (bands at 7 k-points) on 32 vCPUs (Intel Xeon), summing to 2.2 h.", "PBEsol+U single point, 2 runs (12 atoms, 8 k-points, spin-polarised): 50 s to 6.7 min each on 4 vCPUs (Intel Xeon).", "PBEsol+U search for the lowest filling of the orbitals (12 atoms, 8 k-points, spin-polarised, light settings): 15 min on 4 vCPUs (Intel Xeon).", "Together these used 72 vCPU-hours."]}}